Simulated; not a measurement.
{"formula": "Fe4N", "space_group": "Pm-3m", "property": "relaxed structure and ground state", "method": {"name": "PBEsol", "program": "dft", "in_general": "The crystal is relaxed with density functional theory in a plane-wave PAW code, using PBEsol, a GGA functional, with spin. DFT starts from a learned potential's guess (PET-MAD or PET-OMat) where that lies near the starting structure, and from the starting structure too where the guess goes far. A few collinear magnetic orders are tried wherever a moment survives, and the relaxation keeps the starting symmetry unless such an order lowers it. All this is at 0 K, for perfectly ordered crystals, without zero-point energy, spin–orbit coupling, a Hubbard U or long-range dispersion forces.", "caveats": ["This is the accepted structure, with N in an octahedron of Fe. It has also been described in P-43m."]}, "values": {"volume_Å3_per_atom": 10.0, "density_g_per_cm3": 7.88, "formation_energy_eV_per_atom": -0.071, "band_gap_eV": 0.0, "magnetic_order": "antiferromagnetic", "net_spin_moment_μB_per_formula_unit": 0.0, "largest_atomic_spin_moment_μB": 2.88}, "structure": {"cell": {"a": 3.685}, "sites": [["Fe", "1a", 0, 0, 0], ["Fe", "3c", 0, 0.5, 0.5], ["N", "1b", 0.5, 0.5, 0.5]], "relaxed_in": "PBEsol", "starting_structure": "a calculated one from the Alexandria database", "before_relaxation": {"space_group": "Pm-3m", "cell": {"a": 3.793}, "sites": [["Fe", "1a", 0, 0, 0], ["Fe", "3c", 0, 0.5, 0.5], ["N", "1b", 0.5, 0.5, 0.5]]}}, "notes_on_the_results": {"notes": ["Relaxed Fe₄N: space group Pm-3m, 5 atoms in the primitive cell, 10.00 Å³ per atom, 7.88 g/cm³", "Neighbours: Fe1 has 12 Fe at 2.61 Å [cuboctahedron]. Fe2 has 2 N at 1.84 Å (180° apart) and 12 Fe at 2.61 Å. N has 6 Fe at 1.84 Å [NFe₆ octahedron].", "Formation energy: −0.071 eV per atom, from hcp Fe (space group P6_3/mmc, antiferromagnetic in PBEsol, unlike the real metal; PBEsol puts this form 37 meV per atom lower than bcc Fe) and N₂ molecules.", "Magnetism: undecided, since the lowest states are too close to rank with confidence. One has a net moment of 7.5 μB per formula unit, and the results here are for another, which is antiferromagnetic, with no net moment. Spins are opposed in 1/3 of the Fe1–Fe2 pairs at 2.61 Å and in 2/3 of the Fe2–Fe2 pairs at 2.61 Å. The pairs that N bridges at over 140° are Fe–N–Fe at 3.68 Å (180°), 1/3 opposed. The moments within atomic spheres, whose radii are about 0.4 of each atom's shortest bond and so grow with it, are Fe1 ±2.88; Fe2 ±1.73 and ±1.22 μB.", "This is the lowest state found from 16 collinear starts. On the structure relaxed from parallel spins, rougher runs with fewer k-points give the states these energies in meV per Fe, by the share of pairs that are opposed: parallel, 0; this order (1/3 of Fe1–Fe2 at 2.61 Å, 1/3 of Fe1–Fe1 at 3.68 Å and 1/3 of bridged Fe2–Fe2 at 3.68 Å), +10.7; none of Fe1–Fe2 at 2.61 Å, 1/3 of Fe1–Fe1 at 3.68 Å and all of bridged Fe2–Fe2 at 3.68 Å (1.6 to 3.0 μB on only half of the Fe), +19.8. With each relaxed and with the full k-points, this state lies 0.7 meV per Fe below parallel spins. The list leaves out further states, from +30 up.", "This order strains the crystal by up to 1.2% and shifts atoms by up to 0.07 Å, which is averaged out in the structure above. Before that averaging, 2/3 of Fe2 has 2 N at 1.83 Å and 1/3 has 2 N at 1.86 Å.", "Band gap (PBEsol): none, so it is a metal. The density of states at the Fermi level, averaged over about 0.1 eV, is 0.50 per eV per atom."]}, "run_times": {"this_calculation": ["The learned potential PET-OMat, first guess at the structure, which DFT may not use (5 atoms): 9 s on 4 vCPUs (AMD EPYC).", "PBEsol single point, 20 runs: from 3 s (5 atoms, 256 k-points, spin-polarised) to 31 s (5 atoms, 9×9×9 k-mesh, spin-polarised, light settings) on 4 vCPUs, summing to 3.5 min.", "PBEsol relaxation (5 atoms, 686 k-points, spin-polarised, 12 steps): 78 s on 4 vCPUs (Intel Xeon).", "PBEsol relaxation, 2 runs (10 atoms, 384 k-points, spin-polarised): 8 s (6 steps) and 16 s (7 steps) on 16 vCPUs (Intel Xeon).", "PBEsol single point, 5 runs (spin-polarised, light settings): from 8 s to 70 s (both of those: 5 atoms, 686 k-points) on 4 vCPUs (AMD EPYC), summing to 2.4 min.", "PBEsol single point with band energies (10 atoms, 1,024 k-points, bands at 205 k-points, spin-polarised): 35 s on 16 vCPUs (Intel Xeon).", "Together these used 45 vCPU-minutes."]}}